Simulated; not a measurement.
{"fragment": "CH3CH2I", "formula": "C2H5I", "covered_by": "CO*, 12 in the cell, or 10.7 a nm²", "face": "Mo(110)", "about": "Part of a network of reactions for the thermal atomic layer deposition of Mo on itself. The slab was cut from the crystal at rev-vdW-DF2's lattice (a = 3.149 Å), and is 6.7 Å thick, with its lowest 50% of atoms held. In rev-vdW-DF2's tests of this slab with Cl, CO and an adatom, a finer k-mesh than the energies' moved an energy of adsorption by up to 0.03 eV (1.5%), a wider cell (where the site was the same) by 0.02 eV (0.8%), and more held layers by 0.02 eV (0.9%), where the percentages are of those energies' mean size. ", "method": "Plane-wave PAW DFT in our DFT code. rev-vdW-DF2 made the structures and vibrations, from starts that learned potentials proposed, and r²SCAN+rVV10, optB88-vdW and RPBE are single points on those structures. optB88-vdW is close kin to rev-vdW-DF2, so their agreement shows little. RPBE has no dispersion, so it binds large fragments too weakly, to the slab and to each other. A star marks what is adsorbed. Energies are electronic, with no zero-point energy unless they say so. PET-MAD ran with D3 dispersion. The slab is Mo64, with its lowest 32 atoms held, in a cell of 1.12 nm² by 25 Å, with a dipole correction. Its k-mesh is 2×2 shifted for structures and 3×3 for energies, which are extrapolated from a Gaussian smearing of 0.2 eV. Each energy had a search for lower electronic states. rev-vdW-DF2's also tested for a magnet, and the other methods have spin only where it found one. In a bond or a structure the slab's atoms are marked (s) and the layer's (l), and z is from the slab's highest atom under the layer alone. Atoms count as bonded within 1.22 times the sum of their covalent radii plus 0.1 Å, and hollows of different stacking aren't told apart. Wavenumbers are with the slab held still, so by the reduced mass the stretch of a bond to one of its atoms is too low, by up to about half where that atom is much the lighter. The layer is held still too, so the stretch of a heavy atom's bond to one of its light atoms can be several times too low. The layer's copies are spectators, and whatever the equation names is added to them. Every structure has that same count, which stay whole on the slab but are arranged anew, and its energy is taken against the layer alone, as its own search arranged it, which needn't be the lowest way. What is added can squeeze the spectators into the rest of a small cell, which can cost more than on a wide face at this coverage. Only a metal atom that is added, bare or in a complex, may bond to spectators, and not if one of its ligands is their like. Any other bond to one counts as another species, and so as another step. Whether such a layer would form, or last at a process's temperature, isn't tested here.", "the_layer_alone_in_rev-vdW-DF2": {"copies_by_their_bonds": {"C to 1 Mo": 8, "C to 3 Mo": 4}}, "known_errors": ["Against 9 binding energies of H, O and small molecules on Ru, Rh and Ir, derived from measurements, the mean absolute error was 0.33 eV (29% of the mean size) in rev-vdW-DF2, 0.49 (43%) in r²SCAN+rVV10, 0.33 (29%) in optB88-vdW and 0.29 (25%) in RPBE. In rev-vdW-DF2, all of them were too strong. RPBE's error is mostly that of NH₃ and two alkanes, which it binds too weakly or not at all. In rev-vdW-DF2, 7 differences between them of over 0.2 eV (0.61 on average) were 25% off, and 100% had the right sign. So rev-vdW-DF2 missed our pass mark (0.2 eV and 25%, with differences under 50% off and 85% right in sign). Trends between faces are barely tested. No measured case had a halogen, a precursor or a large ligand, or was on Mo or a compound.", "That check is of clean faces. Among spectators only two values were checked, water's binding among O on Ru and CO's barrier to burning among O on Rh (with 0.44 of a layer, against the measured 0.5), and the mean absolute error was 0.18 eV (20% of the mean size) in rev-vdW-DF2, 0.33 (37%) in r²SCAN+rVV10, 0.18 (21%) in optB88-vdW and 0.27 (30%) in RPBE. These are too few for a pass.", "A lower arrangement may exist. A fragment that is no step's reactant has seldom had such a start.", "Of 161 random states and tops on covered faces, a search twice as long from another seed found one lower by over 0.1 eV for 29 (18%), by 1.12 eV at most, and only a higher one for 25. It found one for 1 of the 2 that had none.", "In 14 random cases with no spin in the narrower cells, VASP's r²SCAN+rVV10 gave the saddles' heights over their two ends within 0.008 eV of this program's on average (1.0% of their mean size), and 0.04 eV at worst."], "search": "The learned potential PET-MAD relaxed 72 starts, and then 32 changes to the lowest. Another learned potential relaxed the lowest again. DFT relaxed 5 of the proposed structures.", "reaction": "CH3CH2I(g) → CH3CH2I*", "its_energy_eV": {"covered": {"rev-vdW-DF2": -0.44, "r²SCAN+rVV10": -0.66, "optB88-vdW": -0.35, "RPBE": 1.27, "range": "1.93 eV, 284% of their mean size (0.31 eV without RPBE)", "signs": "differ, but only by RPBE's"}, "clean": {"rev-vdW-DF2": -1.41, "r²SCAN+rVV10": -1.55, "optB88-vdW": -1.41, "RPBE": -0.56}}, "rise_from_the_clean_face_eV": {"rev-vdW-DF2": 0.97, "r²SCAN+rVV10": 0.89, "optB88-vdW": 1.06, "RPBE": 1.83, "range": "0.94 eV, 79% of their mean size (0.17 eV without RPBE)", "signs": "agree"}, "in_rev-vdW-DF2": {"bonded": "I to 2 Mo", "bonded_on_the_clean_face": "I to 2 Mo", "bonds_to_the_slab_Å": {"I8–Mo(s)": [2.83, 2.83]}, "own_bonds_Å": {"C1–H2": 1.1, "C1–H3": 1.1, "C1–H4": 1.1, "C1–C5": 1.5, "C5–H6": 1.09, "C5–H7": 1.09, "C5–I8": 2.26}, "bader_charge_e": 0.28, "bader_charges_e": {"C1": 0.03, "H2": 0.03, "H3": 0.04, "H4": 0.03, "C5": -0.13, "H6": 0.1, "H7": 0.1, "I8": 0.08}, "work_function_eV": {"the_layer_alone": 6.63, "with_it": 5.62}, "wavenumbers_cm-1": "43 77 97 100 110 153 232 244 392 734 916 921 1034 1137 1213 1358 1417 1424 1441 2931 2994 3029 3039 3126", "to_the_nearest_spectators_Å": ["H7–O(l) 2.26", "I8–C(l) 3.14", "I8–O(l) 3.15"], "structure_Å": "C1 0.00 0.00 5.36; H2 -0.97 0.51 5.39; H3 0.02 -0.73 6.19; H4 0.80 0.73 5.55; C5 0.21 -0.77 4.08; H6 1.19 -1.23 3.96; H7 -0.61 -1.44 3.81; I8 0.19 0.79 2.45; Mo(s) -1.17 0.49 -0.02; Mo(s) 1.50 0.45 -0.04; O(l) -2.08 -2.91 2.91; C(l) 0.44 3.87 1.84; O(l) -2.78 -0.16 2.91"}, "run_times": ["a search for a fragment's layers with the learned potential PET-MAD (104 atoms): 2,762 s on 16 vCPUs (AMD EPYC).", "anneals by molecular dynamics, and relaxations with a learned potential, and not DFT (88 atoms): 91 s on one shared H100.", "relaxations with a learned potential, and not DFT, 2 runs (88 to 96 atoms): 1 to 2 s each on one shared H100.", "rev-vdW-DF2 relaxation of a slab in our DFT code, 9 runs (88 to 96 atoms): 81 to 796 s each on 16 vCPUs (AMD EPYC, Intel Xeon).", "rev-vdW-DF2 single point on a slab in our DFT code, with a search for lower electronic states, 4 runs (88 to 96 atoms): 43 to 601 s each on 16 vCPUs (AMD EPYC, Intel Xeon).", "a search for a fragment's poses with the learned potential PET-MAD (72 atoms): 280 s on 16 vCPUs (AMD EPYC).", "a search for a fragment's poses among spectators with the learned potential PET-MAD (96 atoms): 619 s on 16 vCPUs (Intel Xeon).", "r²SCAN+rVV10 single point on a slab in our DFT code, with a search for lower electronic states, 2 runs (88 to 96 atoms): 203 to 214 s each on 16 vCPUs (AMD EPYC).", "optB88-vdW single point on a slab in our DFT code, with a search for lower electronic states, 2 runs (88 to 96 atoms): 65 to 233 s each on 16 vCPUs (AMD EPYC, Intel Xeon).", "RPBE single point on a slab in our DFT code, with a search for lower electronic states, 2 runs (88 to 96 atoms): 53 to 82 s each on 16 vCPUs (AMD EPYC, Intel Xeon).", "rev-vdW-DF2 force constants of an adsorbate by finite differences in our DFT code, 2 runs (96 atoms): 404 to 631 s each on 16 vCPUs (AMD EPYC, Intel Xeon)."]}